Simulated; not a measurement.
{"formula": "BaCa2Ag2Sn2", "space_group": "R-3m", "property": "plasma frequency and Fermi velocity", "method": {"name": "r²SCAN", "program": "The DFT code and BoltzTraP2 26.3.1", "known_error": "In our tests on 28 metals, its plasma frequencies missed the measured ones by 13% in the median and were mostly too high, most of all in the magnets Fe and FeSn, at 1.7 and 2.6 times the measured."}, "notes": ["BoltzTraP2 interpolated the bands from 826 irreducible k-points. The sums over the Fermi surface are at 300 K, without spin–orbit coupling. The plasma frequency is Drude's, unscreened. All electrons are taken to have one mean free path λ, which isn't calculated. Correlations that make electrons heavier are left out."], "caution": "Some of these results are doubtful; see the notes after them.", "structure": {"cell": {"a": 4.972, "c": 29.442}, "sites": [["Ba", "3a", 0, 0, 0], ["Ca", "6c", 0, 0, 0.1299], ["Ag", "6c", 0, 0, 0.4156], ["Sn", "6c", 0, 0, 0.2486]], "relaxed_in": "r²SCAN", "starting_structure": "a calculated one from the Alexandria database"}, "values": {"plasma_frequency_eV": 0.97, "rms_fermi_velocity_1e5_m_per_s": 3.19, "resistivity_times_mean_free_path_1e-16_ohm_m2": 179, "lowest_plasma_frequency_eV": 0.89, "highest_plasma_frequency_eV": 1.01, "resistivity_times_mean_free_path_along_best_axis_1e-16_ohm_m2": 168, "resistivity_times_mean_free_path_along_worst_axis_1e-16_ohm_m2": 208}, "ground_state": {"method": "r²SCAN", "program": "dft", "energy_above_hull_meV_per_atom": 8, "magnetic_order": "none"}, "notes_on_the_results": {"notes": ["The plasma frequency is 1.01 eV in the ab plane and 0.89 along c, with a root mean square of 0.97. On their own k-mesh, these sums have 0.11 states per eV and atom at the Fermi level.", "The resistivity times λ is 168 × 10⁻¹⁶ Ω m² in the ab plane and 208 along c, with a harmonic mean of 179.", "In this method it has few carriers, whose number rests on a slight overlap of the bands, so these figures are only rough.", "The remaining notes are on the crystal's structure and ground state.", "The ground state's bands, in r²SCAN, touch or overlap only slightly, and that functional can close a real gap."]}, "run_times": {"this_property": ["r²SCAN single point with band energies (7 atoms, 256 k-points, bands at 49 k-points): 15 s on 4 vCPUs (AMD EPYC).", "r²SCAN single point with band energies, 6 runs (7 atoms, 256 k-points): from 9 s (bands at 319 k-points) to 18 s (bands at 826 k-points) on 16 vCPUs (AMD EPYC), summing to 73 s.", "BoltzTraP2, band interpolation and Boltzmann transport, 4 runs (7 atoms, 5 bands): from 2 s (49 irreducible k-points) to 5 s (826 irreducible k-points) on 4 vCPUs (AMD EPYC), summing to 13 s.", "Together these used 21 vCPU-minutes."]}}